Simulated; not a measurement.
{"formula": "Y3Au3Bi4", "space_group": "I-43d", "property": "point defect", "of": {"defect": "Y on Au's site"}, "method": {"name": "r²SCAN+rVV10 supercell at one k-point, searched from several starting structures in PBEsol, corrected for its size, and set against HSE06's band edges", "program": "VASP 6.6.1, with our DFT code for the band edges and the permittivity, and pydefect 0.10.1 for the correction"}, "notes": ["Charges from +2 to −2 were calculated, in a supercell of 60 atoms whose images lie 10.1 Å apart. There, at one mean-value k-point, away from Γ, VASP relaxed 23 defect structures with PBEsol, and then, with r²SCAN+rVV10, the best at each charge that the defect held. A relaxation stops, often at its first step in the second functional, once it is predicted to gain under 4 meV more in the first or 8 meV in the second, and that gain is counted. One that runs out of steps may have up to 50 meV left. The size correction (after Kumagai and Oba) uses a static permittivity of 38.", "The remaining notes are on the crystal's structure and ground state.", "Without spin–orbit coupling, the gap in r²SCAN+rVV10 of a compound of Pb, Bi or Po can be far wider than the real one, as it is in PbTe and Bi₂Te₃.", "With spin–orbit coupling a gap in r²SCAN+rVV10 is usually too narrow, so it needn't be nearer the real one than the gap without."], "caution": "The crystal's structure or ground state is in some doubt; see the notes after the results.", "values": {"host_band_gap_eV": 0.74, "stable_charges": [2, 1, 0], "transition_levels": [{"charges": "+2/+1", "above_valence_band_eV": 0.35, "below_conduction_band_eV": 0.39}, {"charges": "+1/0", "above_valence_band_eV": 0.56, "below_conduction_band_eV": 0.19}], "formation_energy_with_fermi_level_at_valence_band_top_eV": {"+2": 3.53, "+1": 3.88, "0": 4.44, "-1": 5.26, "-2": 6.41}, "formation_energy_with_fermi_level_in_mid_gap_eV": 4.25, "growth_for_these_energies": {"favours_the_defect": "most", "chemical_potentials_from_elements_at_0_K_eV": {"Y": -2.24, "Au": -0.25}, "in_equilibrium_with": ["solid YAu₃ from the Materials Project", "solid YBi from the Materials Project"]}, "opposite_growth": {"chemical_potentials_from_elements_at_0_K_eV": {"Y": -2.32, "Au": -0.23}, "in_equilibrium_with": ["elemental Bi", "solid YAu₃ from the Materials Project"], "adds_to_formation_energy_eV": 0.1}, "unpaired_electrons": {"+2": 0, "+1": 1, "0": 2}, "capture_of_a_carrier": {"charge_before": 2, "captures": "electron", "zero_phonon_line_eV": 0.39, "relaxation_energy_eV": 0.1, "mean_phonon_energy_meV": 11, "huang_rhys_factor": 9.2, "classical_barrier_to_nonradiative_capture_eV": 0.21, "emission_peak_if_radiative_eV": 0.29, "emission_width_at_300_K_eV": 0.17}}, "structure": {"cell": {"a": 10.061}, "sites": [["Y", "12a", 0.375, 0, 0.25], ["Au", "12b", 0.875, 0, 0.25], ["Bi", "16c", 0.0904, 0.0904, 0.0904]], "relaxed_in": "r²SCAN+rVV10", "starting_structure": "a calculated one from the Alexandria database"}, "ground_state": {"method": "r²SCAN+rVV10", "program": "our DFT code", "energy_above_hull_meV_per_atom": 0, "magnetic_order": "none"}, "notes_on_the_results": {"notes": ["Aligned by the mean electrostatic potential, HSE06's valence-band top lies 0.11 eV below r²SCAN+rVV10's, and its conduction-band bottom 0.07 eV above r²SCAN+rVV10's, whose gap is 0.57 eV with the supercell's settings. These values leave out spin–orbit coupling, which narrows the ground state's gap by 0.18 eV. Unless it is said below, a deep level stays put while those edges move, so its depth changes by that edge's shift.", "No negative state was found to be stable in the gap (though the crossing (0/−1) lies only 0.08 eV inside the conduction band).", "At a charge of +2, it has 5 Bi at 2.88 to 3.41 Å, 2 Y at 3.21 Å and 2 Au at 3.22 to 3.35 Å, where Au had 4 Bi at 2.85 Å and 4 Y at 3.08 Å (of which 2 Y are now 3.76 to 4.13 Å away), and lies 1.3 Å off the site, and one Bi atom has moved 1.0 Å away from the defect's site. At a charge of +1, with one unpaired electron and 64% of the atoms' spin on two Y, it has 5 Bi at 2.89 to 3.39 Å, 2 Y at 3.13 Å and 2 Au at 3.32 to 3.48 Å, where Au had 4 Bi at 2.85 Å and 4 Y at 3.08 Å (of which 2 Y are now 3.81 to 4.12 Å away), and lies 1.3 Å off the site, and one Bi atom has moved 0.9 Å away from the defect's site. At a charge of 0, with two unpaired electrons and 68% of the atoms' spin on three Y, it has 5 Bi at 2.87 to 3.40 Å, 2 Y at 3.18 Å and 2 Au at 3.30 to 3.41 Å, where Au had 4 Bi at 2.85 Å and 4 Y at 3.08 Å (of which 2 Y are now 3.71 to 4.08 Å away), and lies 1.2 Å off the site, and one Bi atom has moved 1.0 Å away from the defect's site.", "At a charge of −2 it or the atoms near it can rearrange, but the best such structure that was found misses being stable by 0.48 eV where it comes nearest: it has 5 Bi at 2.96 to 3.53 Å, 2 Au at 3.00 to 3.06 Å and 2 Y at 3.26 Å, where Au had 4 Bi at 2.85 Å and 4 Y at 3.08 Å (of which 2 Y are now 3.67 to 4.18 Å away), and lies 1.2 Å off the site, and one Bi atom has moved 1.4 Å away from the defect's site, and two Bi have formed a bond of 3.38 Å.", "At a charge of +2 the defect can capture an electron from the conduction-band bottom, which frees 0.39 eV. The atoms then move, by 4.3 amu^½ Å in mass-weighted distance, and give 0.10 eV to phonons, so the emission peaks at 0.29 eV. By the forces that set off that motion, the phonons' mean energy is 11 meV, and so the Huang–Rhys factor is 9.2. That makes the band 0.08 eV wide at half its height in the cold, and 0.17 eV at 300 K. The two states' parabolas cross 0.21 eV up, which is the classical barrier to capture without light. Any error in HSE06's gap passes into these energies. Stiff modes rule the phonons' mean energy, so the Huang–Rhys factor is a lower bound. In our tests in GaN, this method's emission peaks were 0.15 to 0.9 eV too low.", "The charge +1 is stable by only 0.10 eV, which is within this method's error, so it may not be stable at all. Each charge's spin was chosen at a k-point that splits degenerate levels, and in PBEsol unless another came close there, so a higher one may be the true one. Only the nearest neighbours are listed, so longer bonds may be left out. Where Y has a partly filled d shell, its levels are less sure, since r²SCAN misplaces such a shell.", "The remaining notes are on the crystal's structure and ground state.", "The ground state's band edges weren't searched for again with spin–orbit coupling, so its gap with that may be too wide."], "on_the_method": {"known_error": "This sort of defect wasn't checked systematically, but donors' levels deeper than 0.1 eV were 0.4 eV from measured ones on average, and anion vacancies' 0.6 eV; formation energies were 0.5 eV off for Schottky and Frenkel pairs, nearly all in halides, and a like calculation of neutral oxygen vacancies was 0.8 eV off."}}, "run_times": {"this_property": ["Our DFT code, r²SCAN single point, 2 runs (20 atoms): 17 s (3×3×3 k-mesh) and 31 s (5×5×5 k-mesh) on 4 vCPUs (AMD EPYC).", "Our DFT code, r²SCAN single point with band energies, 3 runs (20 atoms, 4×4×4 k-mesh): from 13 s (bands at 20 k-points) to 18 s (bands at 19 k-points) on 16 vCPUs (AMD EPYC), summing to 47 s.", "Our DFT code, r²SCAN single point with band energies (20 atoms, 32 k-points, bands at 4 k-points): 23 s on 4 vCPUs (AMD EPYC).", "Our DFT code, HSE06 single point with band energies (20 atoms, 3×3×3 k-mesh, bands at 3 k-points): 2.8 min on 16 vCPUs (AMD EPYC).", "Our DFT code, r²SCAN DFPT Γ-point phonons, permittivity and Born charges with their ground state (20 atoms, 5×5×5 k-mesh, further k-points of its own for the field's response): 4.3 min on 16 vCPUs (AMD EPYC).", "pydefect, finite-size charge corrections, 23 runs: 2 to 4 s each on 4 vCPUs (AMD EPYC), summing to 52 s.", "Its runs, timed or not, include those on the perfect crystal, and any on an element, but not those behind its hull of competing phases."]}}